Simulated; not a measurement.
{"formula": "C3H7ClFN", "space_group": "P2_1/c", "property": "spin–orbit splittings at the band edges", "method": {"name": "r²SCAN with spin–orbit coupling", "program": "dft", "known_error": "In our tests on 11 semiconductors with no atom heavier than tellurium, r²SCAN's split-off energies were typically 5% under the measured ones (in Carrier and Wei, arXiv:cond-mat/0403409), while its gaps are usually too narrow, and its spin splittings have had only one test against measurement (Sakano et al., arXiv:1205.3005)."}, "notes": ["The bands, and so the gap, were made self-consistent with spin–orbit coupling, with no atom moved.", "The crystal has an inversion, which with time reversal keeps every level twofold, so no band's spins are split.", "Coordinates of k are in the reciprocal axes of the conventional cell.", "The remaining notes are on the crystal's structure and ground state.", "In a crystal of molecules, the gap in r²SCAN+rVV10 was typically 35 to 45% narrower than by G₀W₀ in our tests."], "structure": {"cell": {"a": 6.721, "b": 7.573, "c": 10.569, "beta": 121.37}, "sites": [["C", "4e", 0.0067, 0.1457, 0.1539], ["C", "4e", 0.0965, 0.701, 0.9552], ["C", "4e", 0.2389, 0.5685, 0.4164], ["H", "4e", 0.0646, 0.7064, 0.0459], ["H", "4e", 0.0638, 0.5694, 0.9079], ["H", "4e", 0.1447, 0.0665, 0.1576], ["H", "4e", 0.2726, 0.4551, 0.4885], ["H", "4e", 0.3004, 0.5453, 0.3404], ["H", "4e", 0.4265, 0.6898, 0.9679], ["H", "4e", 0.4402, 0.7151, 0.6206], ["N", "4e", 0.3398, 0.7347, 0.5066], ["Cl", "4e", 0.456, 0.3898, 0.1723], ["F", "4e", 0.09, 0.2019, 0.2993]], "relaxed_in": "r²SCAN+rVV10", "starting_structure": "a measured one from the Crystallography Open Database"}, "values": {"r²SCAN_gap_without_the_coupling_eV": 6.03, "r²SCAN_gap_with_the_coupling_eV": 6.03, "valence_top_at": "near k = (0.31, 0, 0.06)", "conduction_bottom_at": "near k = (0.38, 0.25, −0.25)", "valence_spin_splitting_meV": 0, "valence_spin_splitting_coefficient_α_eV_Å": 0, "conduction_spin_splitting_meV": 0, "conduction_spin_splitting_coefficient_α_eV_Å": 0}, "ground_state": {"method": "r²SCAN+rVV10", "program": "dft", "energy_above_hull_meV_per_atom": 226, "magnetic_order": "none"}, "notes_on_the_results": {"notes": ["Without the coupling, neither edge is a threefold level that lies clear of the other bands, so no split-off energy is given.", "The remaining notes are on the crystal's structure and ground state.", "Its volume ends 7% smaller and its cell's b ends 9% shorter than in the measured structure from which it began. The calculation leaves out thermal and zero-point expansion."]}, "run_times": {"this_property": ["r²SCAN single point, 2 runs (52 atoms): 7 s (24 k-points) and 10 s (90 k-points) on 16 vCPUs (AMD EPYC).", "r²SCAN single point with band energies, 3 runs (52 atoms, 24 k-points): from 14 s (bands at 66 k-points) to 17 s (bands at 75 k-points) on 16 vCPUs (AMD EPYC), summing to 45 s.", "r²SCAN+SOC single point with band energies (52 atoms, 24 k-points, with a search for the band edges over many further k-points): 26 s on 16 vCPUs (AMD EPYC).", "Together these used 23 vCPU-minutes."]}}